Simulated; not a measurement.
{"series": "Exchange of Et in RuCpEt(CO)2 with a co-reactant, in the gas", "what_changes": "the co-reactant", "about": "These values are gathered from the members' own records, and the series may have further members that aren't given here. A pair of members is compared in the methods that have both. The methods disagree on it if two put it in opposite orders, each by more than any stated margin, and it's otherwise too close to tell if one is within that margin. Signs are counted likewise. A percentage is null where the mean size is within the margin. Agreement between methods doesn't show that they're right.", "quantities": [{"quantity": "the reaction's enthalpy at 298 K, in kJ/mol", "methods_and_checks": ["Single points, in Gaussian bases, on PBE0-D3(BJ) structures, with shared vibrational and spin–orbit terms. CCSD(T) is in a triple-zeta basis, with MP2's correction to quadruple zeta. A member may never have been made. The check that follows covers only the members that are marked as within it. On 30 measured exchange enthalpies (nearly all the mean, per ligand, of replacing all of a centre's halides, methyls or hydrides with HF or water), ωB97M-V is off by a mean of 5 kJ/mol (11%), and passes the marks that were set beforehand."], "members": [{"member": "H2, which leaves H on the centre and gives H–Et", "ωB97M-V": -84.3, "PBE0-D3(BJ)": -84.2, "r²SCAN-D4": -76.8, "ωB97M(2)": -75.8, "CCSD(T)": -75.0}, {"member": "SiH4, which leaves H on the centre and gives SiH3–Et", "note": "The DFT code warned of the saddle in ωB97M-V (changed spin), so that method's value is less sure. Its own record has more doubts.", "ωB97M-V": -65.8, "PBE0-D3(BJ)": -65.2, "r²SCAN-D4": -59.5, "ωB97M(2)": -55.8, "CCSD(T)": -55.7}, {"member": "HF, which leaves F on the centre and gives H–Et", "ωB97M-V": -16.4, "PBE0-D3(BJ)": -6.5, "r²SCAN-D4": -20.2, "ωB97M(2)": -5.2, "CCSD(T)": 5.2}, {"member": "NH3, which leaves NH2 on the centre and gives H–Et", "ωB97M-V": 28.1, "PBE0-D3(BJ)": 27.9, "r²SCAN-D4": 21.3, "ωB97M(2)": 28.6, "CCSD(T)": 30.2}, {"member": "H2O, which leaves OH on the centre and gives H–Et", "ωB97M-V": 23.6, "PBE0-D3(BJ)": 27.3, "r²SCAN-D4": 14.1, "ωB97M(2)": 26.6, "CCSD(T)": 32.8}], "agreement": {"margin": 4.0, "all methods": {"on_each_member's_sign": {"agree": 4, "disagree": 1}, "on_each_pair's_order": {"agree": 9, "disagree": 0, "too_close_to_tell": 1}}, "PBE0-D3(BJ) against ωB97M-V": {"on_each_member's_sign": {"agree": 5, "disagree": 0}, "on_each_pair's_order": {"agree": 9, "disagree": 0, "too_close_to_tell": 1}, "mean_difference": 2.82, "mean_absolute_difference_as_percent_of_the_mean_size": 6.6, "mean_absolute_difference_in_changes_between_members_as_percent_of_their_mean_size": 7.6}, "r²SCAN-D4 against ωB97M-V": {"on_each_member's_sign": {"agree": 5, "disagree": 0}, "on_each_pair's_order": {"agree": 10, "disagree": 0}, "mean_difference": -1.26, "mean_absolute_difference_as_percent_of_the_mean_size": 15.5, "mean_absolute_difference_in_changes_between_members_as_percent_of_their_mean_size": 15.0}, "ωB97M(2) against ωB97M-V": {"on_each_member's_sign": {"agree": 5, "disagree": 0}, "on_each_pair's_order": {"agree": 9, "disagree": 0, "too_close_to_tell": 1}, "mean_difference": 6.64, "mean_absolute_difference_as_percent_of_the_mean_size": 15.2, "mean_absolute_difference_in_changes_between_members_as_percent_of_their_mean_size": 9.0}, "CCSD(T) against ωB97M-V": {"on_each_member's_sign": {"agree": 4, "disagree": 1}, "on_each_pair's_order": {"agree": 9, "disagree": 0, "too_close_to_tell": 1}, "mean_difference": 10.5, "mean_absolute_difference_as_percent_of_the_mean_size": 24.0, "mean_absolute_difference_in_changes_between_members_as_percent_of_their_mean_size": 12.7}}}, {"quantity": "the saddle point's enthalpy over the separate reactants at 298 K, in kJ/mol", "methods_and_checks": ["Single points, in Gaussian bases, on PBE0-D3(BJ) structures, with shared vibrational and spin–orbit terms. CCSD(T) is in a triple-zeta basis, with MP2's correction to quadruple zeta. A member may never have been made. The check that follows covers only the members that are marked as within it. A check on 9 measured activation energies (of β-hydride elimination from alkyls of B, Al and Ga, and of the decay of SiH4, Si2H6 and GeH4) missed its marks, as only 5 gave a saddle in PBE0. With ωB97M-V added for such saddles, 9 of the same cases give one, and ωB97M-V is off by a mean of 10 kJ/mol (6.3%), and most on Si2H6, whose saddle lies under its products. Its changes between like molecules are 83% off, and too few are clear for a verdict. Any complex of the two reactants isn't calculated here. Where a Lewis acid meets a base such as NH3 or H2O, the barrier from their complex can be higher by 100 kJ/mol or more."], "members": [{"member": "H2, which leaves H on the centre and gives H–Et", "note": "Oxidative addition followed by reductive elimination, a common path on a centre with d electrons to spare, wasn't searched.", "ωB97M-V": 203.2, "PBE0-D3(BJ)": 183.9, "r²SCAN-D4": 180.7, "ωB97M(2)": 210.6, "CCSD(T)": 207.6}, {"member": "SiH4, which leaves H on the centre and gives SiH3–Et", "note": "PBE0-D3(BJ) gave no saddle here that could be followed down to both sides, so for this barrier the structures and vibrations of the saddle and the reactants are ωB97M-V's. Oxidative addition followed by reductive elimination, a common path on a centre with d electrons to spare, wasn't searched. The DFT code warned of the saddle in ωB97M-V (changed spin), so that method's value is less sure. The DFT code warned of the saddle in ωB97M(2) (changed spin), so that method's value is less sure. The DFT code warned of the saddle in r²SCAN-D4 (changed spin, unstable start), so that method's value is less sure.", "ωB97M-V": 300.0, "PBE0-D3(BJ)": 290.7, "r²SCAN-D4": 291.6, "ωB97M(2)": 312.8, "CCSD(T)": 312.5}, {"member": "NH3, which leaves NH2 on the centre and gives H–Et", "ωB97M-V": 253.9, "PBE0-D3(BJ)": 228.2, "r²SCAN-D4": 210.7, "ωB97M(2)": 254.9, "CCSD(T)": 251.0}, {"member": "H2O, which leaves OH on the centre and gives H–Et", "ωB97M-V": 219.0, "PBE0-D3(BJ)": 205.1, "r²SCAN-D4": 184.8, "ωB97M(2)": 221.3, "CCSD(T)": 222.0}], "agreement": {"margin": 4.0, "all methods": {"on_each_member's_sign": {"agree": 4, "disagree": 0}, "on_each_pair's_order": {"agree": 6, "disagree": 0}}, "PBE0-D3(BJ) against ωB97M-V": {"on_each_member's_sign": {"agree": 4, "disagree": 0}, "on_each_pair's_order": {"agree": 6, "disagree": 0}, "mean_difference": -17.1, "mean_absolute_difference_as_percent_of_the_mean_size": 7.0, "mean_absolute_difference_in_changes_between_members_as_percent_of_their_mean_size": 16.8}, "r²SCAN-D4 against ωB97M-V": {"on_each_member's_sign": {"agree": 4, "disagree": 0}, "on_each_pair's_order": {"agree": 6, "disagree": 0}, "mean_difference": -27.1, "mean_absolute_difference_as_percent_of_the_mean_size": 11.1, "mean_absolute_difference_in_changes_between_members_as_percent_of_their_mean_size": 35.7}, "ωB97M(2) against ωB97M-V": {"on_each_member's_sign": {"agree": 4, "disagree": 0}, "on_each_pair's_order": {"agree": 6, "disagree": 0}, "mean_difference": 5.88, "mean_absolute_difference_as_percent_of_the_mean_size": 2.4, "mean_absolute_difference_in_changes_between_members_as_percent_of_their_mean_size": 12.5}, "CCSD(T) against ωB97M-V": {"on_each_member's_sign": {"agree": 4, "disagree": 0}, "on_each_pair's_order": {"agree": 6, "disagree": 0}, "mean_difference": 4.25, "mean_absolute_difference_as_percent_of_the_mean_size": 2.3, "mean_absolute_difference_in_changes_between_members_as_percent_of_their_mean_size": 14.6}}}]}